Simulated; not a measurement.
{"formula": "Sc4PtIn3", "space_group": "P4/mmm", "property": "altermagnetism and spin splitting", "method": {"name": "r²SCAN", "program": "dft", "known_error": "Its classing of a given order agreed with a second analysis for all 137 antiferromagnets in our tests, so it is as sure as the calculated order and structure."}, "notes": ["The values leave out spin–orbit coupling.", "The remaining notes are on the crystal's structure and ground state.", "r²SCAN can give a metal moments that are too large, or that the real one lacks, and can choose the wrong order."], "caution": "The crystal's structure or ground state is in some doubt; see the notes after the results.", "values": {"is_altermagnet": false, "largest_spin_moment_within_a_sphere_μB": 0.37}, "structure": {"cell": {"a": 3.254, "c": 16.111}, "sites": [["Sc", "2g", 0, 0, 0.101], ["Sc", "2g", 0, 0, 0.3671], ["Pt", "1c", 0.5, 0.5, 0], ["In", "1d", 0.5, 0.5, 0.5], ["In", "2h", 0.5, 0.5, 0.2358]], "relaxed_in": "r²SCAN", "starting_structure": "a calculated one from the Alexandria database"}, "ground_state": {"method": "r²SCAN", "program": "dft", "energy_above_hull_meV_per_atom": 42, "magnetic_order": "antiferromagnetic", "kind_of_order_is_decided_in_this_method": false}, "notes_on_the_results": {"notes": ["In the calculated order, spins are parallel out to 3.25 Å, and opposed in all of the Sc2–Sc2 pairs at 4.28 Å and in none at 4.60 Å. An element's sites are numbered as they come in the structure. The real crystal's pattern can be another.", "It isn't an altermagnet, since a translation takes one spin's atoms to the other's, which makes the two spins' bands the same at every k-point. None of the orders that were searched is one.", "The remaining notes are on the crystal's structure and ground state.", "The magnetic order is undecided, since the lowest states are too close to rank with confidence."]}}